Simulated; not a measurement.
{"formula": "CaHfBi2", "space_group": "R3m", "property": "plasma frequency and Fermi velocity", "method": {"name": "r²SCAN+rVV10", "program": "The DFT code and BoltzTraP2 26.3.1", "known_error": "In our tests on 28 metals, its plasma frequencies missed the measured ones by 13% in the median and were mostly too high, most of all in the magnets Fe and FeSn, at 1.7 and 2.6 times the measured."}, "notes": ["BoltzTraP2 interpolated the bands from 512 irreducible k-points. The sums over the Fermi surface are at 300 K, without spin–orbit coupling. The plasma frequency is Drude's, unscreened. All electrons are taken to have one mean free path λ, which isn't calculated. Correlations that make electrons heavier are left out."], "structure": {"cell": {"a": 4.264, "c": 22.689}, "sites": [["Ca", "3a", 0, 0, 0], ["Hf", "3a", 0, 0, 0.1696], ["Bi", "3a", 0, 0, 0.576], ["Bi", "3a", 0, 0, 0.7604]], "relaxed_in": "r²SCAN+rVV10", "starting_structure": "a calculated one from the Alexandria database"}, "values": {"plasma_frequency_eV": 2.76, "rms_fermi_velocity_1e5_m_per_s": 6.03, "resistivity_times_mean_free_path_1e-16_ohm_m2": 40.9, "lowest_plasma_frequency_eV": 2.62, "highest_plasma_frequency_eV": 2.83, "resistivity_times_mean_free_path_along_best_axis_1e-16_ohm_m2": 38.1, "resistivity_times_mean_free_path_along_worst_axis_1e-16_ohm_m2": 48.3}, "ground_state": {"method": "r²SCAN+rVV10", "program": "dft", "energy_above_hull_meV_per_atom": 55, "magnetic_order": "none"}, "notes_on_the_results": {"notes": ["The plasma frequency is 2.83 eV in the ab plane and 2.62 along c, with a root mean square of 2.76. On their own k-mesh, these sums have 0.24 states per eV and atom at the Fermi level.", "The resistivity times λ is 38.1 × 10⁻¹⁶ Ω m² in the ab plane and 48.3 along c, with a harmonic mean of 40.9.", "The remaining notes are on the crystal's structure and ground state.", "The crystal lies 55 meV per atom above another structure of this formula, one built by analogy with a form of CaHfSb₂, in space group R-3m."]}, "run_times": {"this_property": ["r²SCAN+rVV10 single point with band energies, 2 runs (4 atoms, 400 k-points): 21 s (bands at 80 k-points) and 25 s (bands at 213 k-points) on 4 vCPUs.", "r²SCAN+rVV10 single point with band energies, 3 runs (4 atoms, 400 k-points): from 10 s (bands at 512 k-points) to 13 s (bands at 320 k-points) on 16 vCPUs (Intel Xeon), summing to 36 s.", "BoltzTraP2, band interpolation and Boltzmann transport, 3 runs (4 atoms, 4 bands): from 4 s (213 irreducible k-points) to 6 s (512 irreducible k-points) on 4 vCPUs (AMD EPYC), summing to 15 s.", "Together these used 14 vCPU-minutes."]}}